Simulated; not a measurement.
{"series": "Responses to fields and strains: ZnO with 24 Mg on cation sites, in a cell of 48 formula units, stress-free", "what_changes": "the dopants' arrangement", "about": "These values are gathered from the members' own records, and the series may have further members that aren't given here. A pair of members is compared in the methods that have both. The methods disagree on it if two put it in opposite orders, each by more than any stated margin, and it's otherwise too close to tell if one is within that margin. Signs are counted likewise. A percentage is null where the mean size is within the margin. Agreement between methods doesn't show that they're right.", "quantities": [{"quantity": "the wurtzite phase's static permittivity along c", "methods_and_checks": ["DFT, for one domain at 0 K, from structures that the learned potential PET-MAD proposed. Each functional has its own relaxations. Against measurements, the static permittivity of stress-free cells in r²SCAN+rVV10 had errors of +12 to +18% (2 values) in ZnO and its alloys."], "members": [{"member": "in quasi-random arrangement 1", "r²SCAN+rVV10": 7.76, "r²SCAN": 7.83, "PBEsol": 8.43, "LDA": 7.97, "HSE06": 7.66}, {"member": "in quasi-random arrangement 2", "r²SCAN+rVV10": 7.76, "r²SCAN": 7.83, "PBEsol": 8.43, "LDA": 7.98, "HSE06": 7.66}, {"member": "in quasi-random arrangement 3", "r²SCAN+rVV10": 7.75, "r²SCAN": 7.82, "PBEsol": 8.42, "LDA": 7.97, "HSE06": 7.65}, {"member": "in quasi-random arrangement 4", "r²SCAN+rVV10": 7.77, "r²SCAN": 7.83, "PBEsol": 8.45, "LDA": 7.99, "HSE06": 7.66}, {"member": "filling adjacent basal planes in turn", "r²SCAN+rVV10": 7.59, "r²SCAN": 7.65, "PBEsol": 8.24, "LDA": 7.82, "HSE06": 7.52}, {"member": "confined to every second basal plane", "r²SCAN+rVV10": 7.51, "r²SCAN": 7.56, "PBEsol": 8.17, "LDA": 7.77, "HSE06": 7.39}, {"member": "filling whole columns along c", "r²SCAN+rVV10": 7.67, "r²SCAN": 7.74, "PBEsol": 8.32, "LDA": 7.88, "HSE06": 7.57}], "agreement": {"margin": 0.05, "all methods": {"on_each_member's_sign": {"agree": 7, "disagree": 0}, "on_each_pair's_order": {"agree": 13, "disagree": 0, "too_close_to_tell": 8}}, "r²SCAN against r²SCAN+rVV10": {"on_each_member's_sign": {"agree": 7, "disagree": 0}, "on_each_pair's_order": {"agree": 15, "disagree": 0, "too_close_to_tell": 6}, "mean_difference": 0.0643, "mean_absolute_difference_as_percent_of_the_mean_size": 0.8, "mean_absolute_difference_in_changes_between_members_as_percent_of_their_mean_size": 7.4}, "PBEsol against r²SCAN+rVV10": {"on_each_member's_sign": {"agree": 7, "disagree": 0}, "on_each_pair's_order": {"agree": 15, "disagree": 0, "too_close_to_tell": 6}, "mean_difference": 0.664, "mean_absolute_difference_as_percent_of_the_mean_size": 8.6, "mean_absolute_difference_in_changes_between_members_as_percent_of_their_mean_size": 11.6}, "LDA against r²SCAN+rVV10": {"on_each_member's_sign": {"agree": 7, "disagree": 0}, "on_each_pair's_order": {"agree": 14, "disagree": 0, "too_close_to_tell": 7}, "mean_difference": 0.224, "mean_absolute_difference_as_percent_of_the_mean_size": 2.9, "mean_absolute_difference_in_changes_between_members_as_percent_of_their_mean_size": 15.7}, "HSE06 against r²SCAN+rVV10": {"on_each_member's_sign": {"agree": 7, "disagree": 0}, "on_each_pair's_order": {"agree": 14, "disagree": 0, "too_close_to_tell": 7}, "mean_difference": -0.1, "mean_absolute_difference_as_percent_of_the_mean_size": 1.3, "mean_absolute_difference_in_changes_between_members_as_percent_of_their_mean_size": 14.0}}}, {"quantity": "the wurtzite phase's e33, in C/m²", "methods_and_checks": ["DFT, for one domain at 0 K, from structures that the learned potential PET-MAD proposed. Each functional has its own relaxations. Against measurements, the constants e of stress-free cells in r²SCAN+rVV10 had errors of +9 to +43% (3 values) in ZnO and its alloys."], "members": [{"member": "in quasi-random arrangement 1", "r²SCAN+rVV10": 1.54, "r²SCAN": 1.48, "PBEsol": 1.48, "LDA": 1.56, "HSE06": 1.41}, {"member": "in quasi-random arrangement 2", "r²SCAN+rVV10": 1.54, "r²SCAN": 1.48, "PBEsol": 1.48, "LDA": 1.56, "HSE06": 1.41}, {"member": "in quasi-random arrangement 3", "r²SCAN+rVV10": 1.55, "r²SCAN": 1.48, "PBEsol": 1.49, "LDA": 1.56, "HSE06": 1.42}, {"member": "in quasi-random arrangement 4", "r²SCAN+rVV10": 1.55, "r²SCAN": 1.49, "PBEsol": 1.49, "LDA": 1.57, "HSE06": 1.42}, {"member": "filling adjacent basal planes in turn", "r²SCAN+rVV10": 1.58, "r²SCAN": 1.51, "PBEsol": 1.52, "LDA": 1.6, "HSE06": 1.45}, {"member": "confined to every second basal plane", "r²SCAN+rVV10": 1.56, "r²SCAN": 1.49, "PBEsol": 1.51, "LDA": 1.6, "HSE06": 1.42}, {"member": "filling whole columns along c", "r²SCAN+rVV10": 1.51, "r²SCAN": 1.45, "PBEsol": 1.45, "LDA": 1.52, "HSE06": 1.38}], "agreement": {"margin": 0.015, "all methods": {"on_each_member's_sign": {"agree": 7, "disagree": 0}, "on_each_pair's_order": {"agree": 10, "disagree": 0, "too_close_to_tell": 11}}, "r²SCAN against r²SCAN+rVV10": {"on_each_member's_sign": {"agree": 7, "disagree": 0}, "on_each_pair's_order": {"agree": 11, "disagree": 0, "too_close_to_tell": 10}, "mean_difference": -0.0643, "mean_absolute_difference_as_percent_of_the_mean_size": 4.2, "mean_absolute_difference_in_changes_between_members_as_percent_of_their_mean_size": 23.1}, "PBEsol against r²SCAN+rVV10": {"on_each_member's_sign": {"agree": 7, "disagree": 0}, "on_each_pair's_order": {"agree": 12, "disagree": 0, "too_close_to_tell": 9}, "mean_difference": -0.0586, "mean_absolute_difference_as_percent_of_the_mean_size": 3.8, "mean_absolute_difference_in_changes_between_members_as_percent_of_their_mean_size": 11.5}, "LDA against r²SCAN+rVV10": {"on_each_member's_sign": {"agree": 7, "disagree": 0}, "on_each_pair's_order": {"agree": 12, "disagree": 0, "too_close_to_tell": 9}, "mean_difference": 0.02, "mean_absolute_difference_as_percent_of_the_mean_size": 1.3, "mean_absolute_difference_in_changes_between_members_as_percent_of_their_mean_size": 42.3}, "HSE06 against r²SCAN+rVV10": {"on_each_member's_sign": {"agree": 7, "disagree": 0}, "on_each_pair's_order": {"agree": 11, "disagree": 0, "too_close_to_tell": 10}, "mean_difference": -0.131, "mean_absolute_difference_as_percent_of_the_mean_size": 8.5, "mean_absolute_difference_in_changes_between_members_as_percent_of_their_mean_size": 11.5}}}, {"quantity": "the wurtzite phase's d33 with its plane clamped, in pm/V", "methods_and_checks": ["DFT, for one domain at 0 K, from structures that the learned potential PET-MAD proposed. Each functional has its own relaxations. Against measurements, the constants d of stress-free cells in r²SCAN+rVV10 had errors of +71 to +122% (2 values) in ZnO and its alloys."], "members": [{"member": "in quasi-random arrangement 1", "r²SCAN+rVV10": 8.5, "r²SCAN": 8.06, "PBEsol": 8.5, "LDA": 8.3, "HSE06": 7.64}, {"member": "in quasi-random arrangement 2", "r²SCAN+rVV10": 8.46, "r²SCAN": 8.06, "PBEsol": 8.48, "LDA": 8.29, "HSE06": 7.63}, {"member": "in quasi-random arrangement 3", "r²SCAN+rVV10": 8.53, "r²SCAN": 8.09, "PBEsol": 8.54, "LDA": 8.34, "HSE06": 7.66}, {"member": "in quasi-random arrangement 4", "r²SCAN+rVV10": 8.55, "r²SCAN": 8.13, "PBEsol": 8.59, "LDA": 8.41, "HSE06": 7.68}, {"member": "filling adjacent basal planes in turn", "r²SCAN+rVV10": 8.75, "r²SCAN": 8.35, "PBEsol": 8.79, "LDA": 8.62, "HSE06": 7.9}, {"member": "confined to every second basal plane", "r²SCAN+rVV10": 8.72, "r²SCAN": 8.24, "PBEsol": 8.89, "LDA": 8.75, "HSE06": 7.73}, {"member": "filling whole columns along c", "r²SCAN+rVV10": 8.2, "r²SCAN": 7.82, "PBEsol": 8.18, "LDA": 8.0, "HSE06": 7.4}], "agreement": {"margin": 0.05, "all methods": {"on_each_member's_sign": {"agree": 7, "disagree": 0}, "on_each_pair's_order": {"agree": 13, "disagree": 1, "too_close_to_tell": 7}}, "r²SCAN against r²SCAN+rVV10": {"on_each_member's_sign": {"agree": 7, "disagree": 0}, "on_each_pair's_order": {"agree": 15, "disagree": 0, "too_close_to_tell": 6}, "mean_difference": -0.423, "mean_absolute_difference_as_percent_of_the_mean_size": 5.0, "mean_absolute_difference_in_changes_between_members_as_percent_of_their_mean_size": 18.9}, "PBEsol against r²SCAN+rVV10": {"on_each_member's_sign": {"agree": 7, "disagree": 0}, "on_each_pair's_order": {"agree": 16, "disagree": 0, "too_close_to_tell": 5}, "mean_difference": 0.0371, "mean_absolute_difference_as_percent_of_the_mean_size": 0.5, "mean_absolute_difference_in_changes_between_members_as_percent_of_their_mean_size": 30.6}, "LDA against r²SCAN+rVV10": {"on_each_member's_sign": {"agree": 7, "disagree": 0}, "on_each_pair's_order": {"agree": 15, "disagree": 0, "too_close_to_tell": 6}, "mean_difference": -0.143, "mean_absolute_difference_as_percent_of_the_mean_size": 1.8, "mean_absolute_difference_in_changes_between_members_as_percent_of_their_mean_size": 39.6}, "HSE06 against r²SCAN+rVV10": {"on_each_member's_sign": {"agree": 7, "disagree": 0}, "on_each_pair's_order": {"agree": 13, "disagree": 0, "too_close_to_tell": 8}, "mean_difference": -0.867, "mean_absolute_difference_as_percent_of_the_mean_size": 10.2, "mean_absolute_difference_in_changes_between_members_as_percent_of_their_mean_size": 30.2}}}, {"quantity": "the wurtzite phase's thickness coupling kt², in %", "methods_and_checks": ["DFT, for one domain at 0 K, from structures that the learned potential PET-MAD proposed. Each functional has its own relaxations. This quantity wasn't checked against measurements in ZnO."], "members": [{"member": "in quasi-random arrangement 1", "r²SCAN+rVV10": 16.0, "r²SCAN": 14.7, "PBEsol": 14.4, "LDA": 15.5, "HSE06": 13.7}, {"member": "in quasi-random arrangement 2", "r²SCAN+rVV10": 15.9, "r²SCAN": 14.6, "PBEsol": 14.4, "LDA": 15.4, "HSE06": 13.7}, {"member": "in quasi-random arrangement 3", "r²SCAN+rVV10": 16.1, "r²SCAN": 14.7, "PBEsol": 14.6, "LDA": 15.6, "HSE06": 13.8}, {"member": "in quasi-random arrangement 4", "r²SCAN+rVV10": 16.2, "r²SCAN": 14.8, "PBEsol": 14.6, "LDA": 15.7, "HSE06": 13.8}, {"member": "filling adjacent basal planes in turn", "r²SCAN+rVV10": 17.0, "r²SCAN": 15.7, "PBEsol": 15.5, "LDA": 16.6, "HSE06": 14.7}, {"member": "confined to every second basal plane", "r²SCAN+rVV10": 17.0, "r²SCAN": 15.5, "PBEsol": 15.7, "LDA": 16.9, "HSE06": 14.4}, {"member": "filling whole columns along c", "r²SCAN+rVV10": 15.4, "r²SCAN": 14.2, "PBEsol": 13.8, "LDA": 14.9, "HSE06": 13.2}], "agreement": {"margin": 0.15, "all methods": {"on_each_member's_sign": {"agree": 7, "disagree": 0}, "on_each_pair's_order": {"agree": 14, "disagree": 1, "too_close_to_tell": 6}}, "r²SCAN against r²SCAN+rVV10": {"on_each_member's_sign": {"agree": 7, "disagree": 0}, "on_each_pair's_order": {"agree": 15, "disagree": 0, "too_close_to_tell": 6}, "mean_difference": -1.34, "mean_absolute_difference_as_percent_of_the_mean_size": 8.3, "mean_absolute_difference_in_changes_between_members_as_percent_of_their_mean_size": 16.7}, "PBEsol against r²SCAN+rVV10": {"on_each_member's_sign": {"agree": 7, "disagree": 0}, "on_each_pair's_order": {"agree": 17, "disagree": 0, "too_close_to_tell": 4}, "mean_difference": -1.51, "mean_absolute_difference_as_percent_of_the_mean_size": 9.3, "mean_absolute_difference_in_changes_between_members_as_percent_of_their_mean_size": 16.7}, "LDA against r²SCAN+rVV10": {"on_each_member's_sign": {"agree": 7, "disagree": 0}, "on_each_pair's_order": {"agree": 17, "disagree": 0, "too_close_to_tell": 4}, "mean_difference": -0.429, "mean_absolute_difference_as_percent_of_the_mean_size": 2.6, "mean_absolute_difference_in_changes_between_members_as_percent_of_their_mean_size": 19.4}, "HSE06 against r²SCAN+rVV10": {"on_each_member's_sign": {"agree": 7, "disagree": 0}, "on_each_pair's_order": {"agree": 14, "disagree": 0, "too_close_to_tell": 7}, "mean_difference": -2.33, "mean_absolute_difference_as_percent_of_the_mean_size": 14.3, "mean_absolute_difference_in_changes_between_members_as_percent_of_their_mean_size": 22.2}}}, {"quantity": "the wurtzite phase's C33, in GPa", "methods_and_checks": ["DFT, for one domain at 0 K, from structures that the learned potential PET-MAD proposed. Each functional has its own relaxations. Against measurements, the stiffness of stress-free cells in r²SCAN+rVV10 had errors of −19 to +14% (5 values) in ZnO and its alloys."], "members": [{"member": "in quasi-random arrangement 1", "r²SCAN+rVV10": 182.0, "r²SCAN": 183.0, "PBEsol": 174.0, "LDA": 188.0, "HSE06": 185.0}, {"member": "in quasi-random arrangement 2", "r²SCAN+rVV10": 182.0, "r²SCAN": 183.0, "PBEsol": 175.0, "LDA": 188.0, "HSE06": 185.0}, {"member": "in quasi-random arrangement 3", "r²SCAN+rVV10": 181.0, "r²SCAN": 183.0, "PBEsol": 174.0, "LDA": 187.0, "HSE06": 185.0}, {"member": "in quasi-random arrangement 4", "r²SCAN+rVV10": 181.0, "r²SCAN": 183.0, "PBEsol": 174.0, "LDA": 187.0, "HSE06": 185.0}, {"member": "filling adjacent basal planes in turn", "r²SCAN+rVV10": 180.0, "r²SCAN": 181.0, "PBEsol": 173.0, "LDA": 185.0, "HSE06": 183.0}, {"member": "confined to every second basal plane", "r²SCAN+rVV10": 179.0, "r²SCAN": 181.0, "PBEsol": 170.0, "LDA": 182.0, "HSE06": 184.0}, {"member": "filling whole columns along c", "r²SCAN+rVV10": 184.0, "r²SCAN": 185.0, "PBEsol": 177.0, "LDA": 190.0, "HSE06": 187.0}], "agreement": {"margin": 1.5, "all methods": {"on_each_member's_sign": {"agree": 7, "disagree": 0}, "on_each_pair's_order": {"agree": 7, "disagree": 0, "too_close_to_tell": 14}}, "r²SCAN against r²SCAN+rVV10": {"on_each_member's_sign": {"agree": 7, "disagree": 0}, "on_each_pair's_order": {"agree": 12, "disagree": 0, "too_close_to_tell": 9}, "mean_difference": 1.43, "mean_absolute_difference_as_percent_of_the_mean_size": 0.8, "mean_absolute_difference_in_changes_between_members_as_percent_of_their_mean_size": 30.0}, "PBEsol against r²SCAN+rVV10": {"on_each_member's_sign": {"agree": 7, "disagree": 0}, "on_each_pair's_order": {"agree": 11, "disagree": 0, "too_close_to_tell": 10}, "mean_difference": -7.43, "mean_absolute_difference_as_percent_of_the_mean_size": 4.1, "mean_absolute_difference_in_changes_between_members_as_percent_of_their_mean_size": 40.0}, "LDA against r²SCAN+rVV10": {"on_each_member's_sign": {"agree": 7, "disagree": 0}, "on_each_pair's_order": {"agree": 12, "disagree": 0, "too_close_to_tell": 9}, "mean_difference": 5.43, "mean_absolute_difference_as_percent_of_the_mean_size": 3.0, "mean_absolute_difference_in_changes_between_members_as_percent_of_their_mean_size": 55.0}, "HSE06 against r²SCAN+rVV10": {"on_each_member's_sign": {"agree": 7, "disagree": 0}, "on_each_pair's_order": {"agree": 8, "disagree": 0, "too_close_to_tell": 13}, "mean_difference": 3.57, "mean_absolute_difference_as_percent_of_the_mean_size": 2.0, "mean_absolute_difference_in_changes_between_members_as_percent_of_their_mean_size": 45.0}}}]}